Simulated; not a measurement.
{"fragment": "Si2H6", "formula": "Si2H6", "face": "TaSi₂(10-12)", "about": "Part of a network of reactions for the thermal atomic layer deposition of TaSi2 on itself. The slab was cut from the crystal at rev-vdW-DF2's lattice (a = 4.800, c = 6.586 Å), and is 7.6 Å thick, with its lowest 52% of atoms held and Si outermost. In rev-vdW-DF2 it had the lowest surface energy of 24 endings of 6 low-index faces that aren't polar, each in its smallest cell, at chemical potentials midway between those of the film's equilibria with its two neighbouring solids. In rev-vdW-DF2's tests of this slab with Cl, CO and an adatom, a finer k-mesh than the energies' moved an energy of adsorption by up to 0.009 eV (0.6%), a wider cell (where the site was the same) by 0.01 eV (0.7%), and more held layers by 0.06 eV (3.8%), where the percentages are of those energies' mean size.", "method": "Plane-wave PAW DFT. rev-vdW-DF2 made the structures and vibrations, from starts that learned potentials proposed, and r²SCAN+rVV10, optB88-vdW and RPBE are single points on those structures. optB88-vdW is close kin to rev-vdW-DF2, so their agreement shows little, and RPBE has no dispersion, so it binds large fragments too weakly. A star marks what is adsorbed. Each fragment is alone in its cell on a clean face, where a film that grows is crowded and rough. Energies are electronic, with no zero-point energy unless they say so. The slab is Ta27Si60, with its lowest 45 atoms held, in a cell of 1.53 nm² by 25 Å, with a dipole correction. Its k-mesh is 2×2 shifted for structures and 3×3 shifted for energies, which are extrapolated from a Gaussian smearing of 0.2 eV. Each energy had a search for lower electronic states. rev-vdW-DF2's also tested for a magnet, and the other methods have spin only where it found one. Free molecules and solids were relaxed in rev-vdW-DF2 too, in cells and meshes of their own, and each method has one cutoff for them and the slab. Atoms count as bonded within 1.22 times the sum of their covalent radii plus 0.1 Å, and hollows of different stacking aren't told apart. Wavenumbers are with the slab held still, so by the reduced mass the stretch of a bond to one of its atoms is too low, by up to about half where that atom is much the lighter.", "search": "The learned potential PET-MAD relaxed 40 starts, which were made by bringing the free molecule down onto the face, and as that could put its centre on the slab, 24 more that were docked. It then tried 16 changes to the lowest. Another learned potential relaxed 96 more starts. DFT relaxed 4 of the proposed structures.", "known_errors": ["Against 9 binding energies of H, O and small molecules on Ru, Rh and Ir, derived from measurements, the mean absolute error was 0.33 eV (29% of the mean size) in rev-vdW-DF2, 0.49 (43%) in r²SCAN+rVV10, 0.33 (29%) in optB88-vdW and 0.29 (25%) in RPBE. In rev-vdW-DF2, all of them were too strong. RPBE's error is mostly that of NH₃ and two alkanes, which it binds too weakly or not at all. In rev-vdW-DF2, 7 differences between them of over 0.2 eV (0.61 on average) were 25% off, and 100% had the right sign. So rev-vdW-DF2 missed our pass mark (0.2 eV and 25%, with differences under 50% off and 85% right in sign). Trends between faces are barely tested. No measured case had a halogen, a precursor or a large ligand, or was on Mo or a compound.", "A random 75 early fragments were searched again, about three times as hard and from another seed. In rev-vdW-DF2 that found a state over 0.1 eV lower (3% of a mean formation energy) in 6 of them, by at most 0.8 eV. The larger ones among them had had about 50 to 65 starts on PET-MAD, where later ones have 112."], "first_starts_that_became_something_else_on_PET-MAD": {"SiH3SiH2* + H*": 13}, "in_rev-vdW-DF2": {"bonded": "Si to 1 Si and 2 Ta; H to 1 Ta; Si to 1 Si and 1 Ta; H to 1 Si", "bonds_to_the_slab_Å": {"Si1–Ta(s)": [2.65, 2.77], "Si1–Si(s)": [2.82], "H3–Ta(s)": [1.94], "Si5–Si(s)": [2.45], "Si5–Ta(s)": [2.59], "H7–Si(s)": [1.66]}, "own_bonds_Å": {"Si1–H2": 1.51, "Si1–H3": 1.64, "Si1–H4": 1.52, "Si1–Si5": 2.86, "Si5–H6": 1.5, "Si5–H7": 1.76, "Si5–H8": 1.5}, "bader_charge_e": -0.81, "bader_charges_e": {"Si1": 1.51, "H2": -0.65, "H3": -0.61, "H4": -0.64, "Si5": 1.5, "H6": -0.62, "H7": -0.68, "H8": -0.62}, "work_function_eV": {"clean": 4.94, "with_it": 4.71}, "d_band_centre_of_the_bonded_atoms_when_clean_eV": 0.62, "largest_move_of_a_slab_atom_Å": 0.21, "wavenumbers_cm-1": "85 133 175 208 266 298 387 456 474 478 553 639 682 718 884 918 1040 1310 1401 1444 2005 2046 2104 2120", "poses_and_their_eV_above_it_on_the_structures_mesh": [["Si to 1 Si and 2 Ta; H to 1 Ta; Si to 1 Si and 1 Ta; H to 1 Si", 0.0], ["Si to 1 Si and 2 Ta; H to 1 Ta (×2)", 0.44]]}, "run_times": ["a search for a fragment's poses with the learned potential PET-MAD (95 atoms): 487 s on 16 vCPUs (AMD EPYC).", "relaxations with a learned potential, and not DFT (95 atoms): 12 s on one shared H100.", "rev-vdW-DF2 relaxation of a slab, 5 runs (87 to 95 atoms): 36 to 213 s each on 16 vCPUs (AMD EPYC).", "rev-vdW-DF2 single point on a slab, with a search for lower electronic states, 3 runs (87 to 95 atoms): 24 to 360 s each on 16 vCPUs (AMD EPYC).", "r²SCAN+rVV10 single point on a slab, with a search for lower electronic states, 2 runs (87 to 95 atoms): 135 to 263 s each on 16 vCPUs (AMD EPYC).", "optB88-vdW single point on a slab, with a search for lower electronic states, 2 runs (87 to 95 atoms): 43 to 92 s each on 16 vCPUs (AMD EPYC).", "RPBE single point on a slab, with a search for lower electronic states, 2 runs (87 to 95 atoms): 48 to 58 s each on 16 vCPUs (AMD EPYC).", "rev-vdW-DF2 force constants of an adsorbate by finite differences in the DFT code, 2 runs (95 atoms): 587 to 643 s each on 16 vCPUs (AMD EPYC)."]}